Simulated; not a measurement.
{"subject": "A step of wet etching: the Si–O bond of Si(OH)₃–OAs(OH)₂, attacked in water by HF with HCl, with 3 further water molecules", "context": "The cluster is a free molecule that stands for one site of arsenic-doped oxide, with no lattice to hold it. The etchant is met in HF–HCl cleans. Clusters and etchants are crossed systematically, so this needn't be a workable etch, and one step's rate isn't a film's etch rate.", "cluster_smiles": "O[As](O)[O:2][Si:1](O)(O)O", "etchant_smiles": "[FH:3].Cl", "numbered_atoms": "1 is the centre, 2 leaves it, and 3 or an atom like it attacks. Protons on N, O, S and halogens are free to move, so the names are of the starting forms.", "total_charge": 0, "method": {"search": "A learned potential (OrbMol-v2), with a correction for the solvent that we fitted to DFT, searched at random for the complexes, intermediates and saddles, with protons passing directly or by way of the other molecules. It kept only paths on which the named etchant breaks the named bond, though a water may bind the centre too, and which leave the cluster's other bonds whole. So an attack by another of the molecules, on another bond or on a capping group may be faster. Most of that search ran on a quicker network that we taught to copy the potential, which then refined the lowest. All structures are closed shells, so no path by way of radicals, or of the solid's own electrons and holes, was searched.", "structures_and_vibrations": "B3LYP-D4 in PySCF, in a C-PCM continuum of water with SMD's radii (but at least 2 Å for metals), then converged the lowest candidates, followed each saddle downhill to both its ends by relaxations in short steps, and gave the vibrations, by differences of its forces. Its basis is def2-SVP on H to F, and def2-TZVP on heavier atoms without the main groups' f functions, with diffuse functions on N, chalcogens and halogens. Every structure, vibration and energy here is from DFT or beyond. ", "energies": "Final energies are single points by PySCF, in the def2-TZVPD basis with density fitting, in SMD's continuum of water at 25 °C, with SMD18's radii for Br and I and at least 2 Å for each metal. Elements past Kr have def2's scalar-relativistic core potentials, and there is no other relativity, no spin–orbit coupling and no counterpoise correction. The second continuum is C-PCM, with 1.2 times the van der Waals radii (1.32 Å for H, and at least 2.4 Å for metals) and no surface tensions. The values in a vacuum are on the same structures. There most ions with two or more negative charges don't bind their last electrons, which only the basis holds in. CCSD(T) is a composite estimate of its basis limit in a vacuum, with ωB97M-V's solvation energy added: Hartree–Fock in quadruple zeta, MP2's correlation extrapolated from triple and quadruple zeta (both by PySCF), and Psi4's DLPNO-CCSD(T) less its local MP2 in triple zeta, with its normal cut-offs, but for a tight one on pairs and looser ones on triples. The bases are jun-cc-pV(n+d)Z for H, B to F and Al to Cl, cc-pwCVnZ for the d block, and aug-cc-pwCVnZ less its highest diffuse shell for the heavier p block, with core potentials from Cu on. The d block's outer cores and the heavier p block's d shells are correlated, and other cores are frozen. On 14 small reactions of ours, the local approximation was 0.014 eV (0.6% of their mean size) from canonical CCSD(T) on average, and at most 0.04 eV (3%), and bound every complex a little too weakly.", "charges_and_bond_orders": "Charges, Wiberg's bond orders (both in intrinsic atomic orbitals) and frontier levels are ωB97M-V's in SMD. Atoms are numbered by their lines in that point's own structure, and angles are in degrees.", "free_energies": "A free energy adds to each method's energy the zero-point and thermal terms of a rigid rotor and harmonic oscillator, with Grimme's free-rotor entropy for soft modes, at 1 mol/L. Each state is the lowest arrangement that was found for it, with no symmetry number or entropy of conformers, so values are for one bond. Changes of conformer and of hydrogen bonds, the moves of protons away from an intermediate's centre or within the reactants' and products' complexes, and a metal's uptake of water are all taken to be fast.", "barriers_and_rates": "The barrier is the largest rise in free energy along the path, from the separate reactants, their complex, or any intermediate that is reached before that rise's top. B3LYP-D4, with estimated thermal terms, judges which minima off the path are so reached. But where such a minimum seemed deep enough to raise the barrier, and its way in lay within about 30 kJ/mol of that top, ωB97M-V at 25 °C settles it for all methods. Every method's barrier is along the path that is lowest by ωB97M-V, which needn't be its own lowest. Rates are Eyring's, with no tunnelling or recrossing. The continuum is that of pure water at 25 °C at every temperature, which is a rough stand-in for a hot or concentrated bath, and its own entropy is counted in the energy. Bringing molecules together costs a gas's entropy here, so a barrier from the separate reactants probably grows too fast with temperature, by roughly 15 kJ/mol in 100 K, and these rates give no reliable activation energy."}, "known_errors": "These calculations missed their check against measurements, in every method. On 31 measured rates of molecules in water, ωB97M-V's barriers are 13 kJ/mol (17%) off on average, which is over a hundredfold in rate. It orders 49 of 53 clearly different pairs of molecules' rates rightly, but its differences are about as far off as the measured ones are large. Against 19 etch rates of Si, Ge and their compounds, each taken as one site's barrier, it's 27 kJ/mol (30%) off, and orders only 16 of 21 clear pairs rightly, so it doesn't predict selectivities. Its 22 activation energies are 30 kJ/mol (51%) too low on average. No molecule tested an oxidation, fluoride's attack on Si, or any bond of Si or Ge but Si–O, and nothing tested HfO₂, ZrO₂, a low-k film or any III–V compound but AlN. For Si–O bonds, ωB97M-V's barriers are 13 kJ/mol (19%) too high on average for four methylsiloxanes with H₃O⁺ and OH⁻, but 30 (30%) too low against six etch rates of silica. In our own tests, three new searches in place of the one, with an earlier and less thorough way of following them up, moved 102 barriers by 4 kJ/mol (6%) on average, 13 of them by over 10, and by at most 26. Converging and vibrating the structures again in a triple-zeta basis on every atom moved 21 smaller cases' barriers by 1.2 kJ/mol (1.4%) on average, and by at most 4. The forces leave out the grid's response. Adding it, on a finer grid, moved 34 structures' free energies by 0.3 kJ/mol on average (0.4% of a typical barrier), and by at most 3.", "separate_reactants": {"about": "The zero of every level is the cluster alone at 1 mol/L, and the etchant together with its waters at 1 mol/L, each in the continuum. That leaves out the coming together of Cl⁻, H₃O⁺ and HF from a dilute bath, whose free energy is +45 kJ/mol by ωB97M-V at 1 mol/L, from three waters round each.", "cluster": {"centre": "Si5", "centre's_charge": 1.93, "centre's_neighbours": [{"atoms": "Si5–O4", "group": "O(As), which leaves", "length_ang": 1.64, "bond_order": 0.74, "charge": -0.97, "hydrogen_bonds_accepted": 0}, {"atoms": "Si5–O6", "group": "OH", "length_ang": 1.634, "bond_order": 0.75, "charge": -0.92, "hydrogen_bonds_accepted": 0, "angle_from_the_leaving_atom": 111}, {"atoms": "Si5–O7", "group": "OH", "length_ang": 1.636, "bond_order": 0.74, "charge": -0.92, "hydrogen_bonds_accepted": 0, "angle_from_the_leaving_atom": 112}, {"atoms": "Si5–O8", "group": "OH", "length_ang": 1.639, "bond_order": 0.75, "charge": -0.94, "hydrogen_bonds_accepted": 0, "angle_from_the_leaving_atom": 108}], "highest_filled_eV": -10.252, "lowest_empty_eV": 0.739}, "etchant_with_its_waters": {"molecules": "Cl⁻ + HF + H₃O⁺ + 2 H₂O", "highest_filled_eV": -9.801, "imaginary_modes_counted_as_real_per_cm": ["38i"]}}, "mechanism": "associative: the centre takes a new group, and the bond breaks afterwards", "lowest_path_found": [{"point": "the reactants' complex", "molecules": "AsSiH₅O₆ + HF + Cl⁻ + H₃O⁺ + 2 H₂O", "free_energy_at_25_C_kJ_per_mol": {"ωB97M-V": 9.2, "PBE0-D3(BJ)": 3.3, "r²SCAN-D4": 4.9, "LC-ωPBE-D3(BJ)": 11.4, "ωB97M-V in C-PCM": 15.8}, "energy_without_thermal_terms_by_ωB97M-V_kJ_per_mol": -64.8, "centre": "Si5", "centre's_charge": 1.93, "centre's_neighbours": [{"atoms": "Si5–O4", "group": "O(As), which leaves", "length_ang": 1.644, "bond_order": 0.72, "charge": -0.95, "hydrogen_bonds_accepted": 1}, {"atoms": "Si5–O6", "group": "OH", "length_ang": 1.622, "bond_order": 0.79, "charge": -0.92, "hydrogen_bonds_accepted": 0, "angle_from_the_leaving_atom": 111}, {"atoms": "Si5–O7", "group": "OH", "length_ang": 1.644, "bond_order": 0.72, "charge": -0.9, "hydrogen_bonds_accepted": 1, "angle_from_the_leaving_atom": 108}, {"atoms": "Si5–O8", "group": "OH", "length_ang": 1.635, "bond_order": 0.75, "charge": -0.91, "hydrogen_bonds_accepted": 0, "angle_from_the_leaving_atom": 112}]}, {"point": "saddle 1", "what": "Between the two ends of its descents, Si5–F9 forms and H26 moves from F9 to O13.", "unstable_mode_per_cm": "237i", "that_mode_mostly_changes": ["Si5–F9", "F9–H26", "O13–H26"], "free_energy_at_25_C_kJ_per_mol": {"ωB97M-V": 42.8, "PBE0-D3(BJ)": 45.3, "r²SCAN-D4": 41.0, "LC-ωPBE-D3(BJ)": 46.1, "ωB97M-V in C-PCM": 40.2}, "energy_without_thermal_terms_by_ωB97M-V_kJ_per_mol": -21.7, "centre": "Si5", "centre's_charge": 1.91, "centre's_neighbours": [{"atoms": "Si5–O4", "group": "O(As), which leaves", "length_ang": 1.625, "bond_order": 0.75, "charge": -0.95, "hydrogen_bonds_accepted": 0}, {"atoms": "Si5–O6", "group": "OH₂", "length_ang": 1.757, "bond_order": 0.51, "charge": -0.73, "hydrogen_bonds_accepted": 0, "angle_from_the_leaving_atom": 102}, {"atoms": "Si5–O7", "group": "OH", "length_ang": 1.623, "bond_order": 0.78, "charge": -0.92, "hydrogen_bonds_accepted": 0, "angle_from_the_leaving_atom": 118}, {"atoms": "Si5–O8", "group": "OH", "length_ang": 1.63, "bond_order": 0.78, "charge": -0.9, "hydrogen_bonds_accepted": 0, "angle_from_the_leaving_atom": 117}, {"atoms": "Si5–F9", "group": "F", "length_ang": 2.274, "bond_order": 0.19, "charge": -0.62, "hydrogen_bonds_accepted": 1, "angle_from_the_leaving_atom": 83}], "other_changing_bonds": [{"atoms": "F9–H26", "length_ang": 1.22, "bond_order": 0.34}, {"atoms": "O13–H26", "length_ang": 1.14, "bond_order": 0.49}], "other_imaginary_modes_counted_as_real_per_cm": ["27i"]}, {"point": "intermediate 1", "what": "an adduct", "molecules": "AsSiH₆O₆F + Cl⁻ + H₃O⁺ + 2 H₂O", "free_energy_at_25_C_kJ_per_mol": {"ωB97M-V": 13.0, "PBE0-D3(BJ)": 19.7, "r²SCAN-D4": 15.4, "LC-ωPBE-D3(BJ)": 19.2, "ωB97M-V in C-PCM": 13.8}, "energy_without_thermal_terms_by_ωB97M-V_kJ_per_mol": -71.1, "centre": "Si5", "centre's_charge": 1.91, "centre's_neighbours": [{"atoms": "Si5–O4", "group": "O(As), which leaves", "length_ang": 1.665, "bond_order": 0.67, "charge": -0.95, "hydrogen_bonds_accepted": 1}, {"atoms": "Si5–O6", "group": "OH", "length_ang": 1.656, "bond_order": 0.73, "charge": -0.92, "hydrogen_bonds_accepted": 0, "angle_from_the_leaving_atom": 115}, {"atoms": "Si5–O7", "group": "OH₂", "length_ang": 1.94, "bond_order": 0.36, "charge": -0.7, "hydrogen_bonds_accepted": 0, "angle_from_the_leaving_atom": 88}, {"atoms": "Si5–O8", "group": "OH", "length_ang": 1.658, "bond_order": 0.73, "charge": -0.92, "hydrogen_bonds_accepted": 0, "angle_from_the_leaving_atom": 120}, {"atoms": "Si5–F9", "group": "F", "length_ang": 1.695, "bond_order": 0.52, "charge": -0.64, "hydrogen_bonds_accepted": 0, "angle_from_the_leaving_atom": 95}]}, {"point": "saddle 2", "what": "Between the two ends of its descents, H23 moves from O11 to O4.", "unstable_mode_per_cm": "460i", "that_mode_mostly_changes": ["O4–H23", "O11–H23"], "free_energy_at_25_C_kJ_per_mol": {"ωB97M-V": 26.0, "PBE0-D3(BJ)": 31.7, "r²SCAN-D4": 26.8, "LC-ωPBE-D3(BJ)": 31.1, "ωB97M-V in C-PCM": 27.0}, "energy_without_thermal_terms_by_ωB97M-V_kJ_per_mol": -47.3, "note": "By ωB97M-V, with the thermal terms, it lies under a neighbouring minimum, and so is no barrier from that side.", "centre": "Si5", "centre's_charge": 1.92, "centre's_neighbours": [{"atoms": "Si5–O4", "group": "O(As), which leaves", "length_ang": 1.704, "bond_order": 0.6, "charge": -0.87, "hydrogen_bonds_accepted": 1}, {"atoms": "Si5–O6", "group": "OH", "length_ang": 1.658, "bond_order": 0.73, "charge": -0.91, "hydrogen_bonds_accepted": 0, "angle_from_the_leaving_atom": 117}, {"atoms": "Si5–O7", "group": "OH", "length_ang": 1.654, "bond_order": 0.74, "charge": -0.91, "hydrogen_bonds_accepted": 0, "angle_from_the_leaving_atom": 116}, {"atoms": "Si5–O8", "group": "OH₂", "length_ang": 1.874, "bond_order": 0.41, "charge": -0.72, "hydrogen_bonds_accepted": 0, "angle_from_the_leaving_atom": 89}, {"atoms": "Si5–F9", "group": "F", "length_ang": 1.698, "bond_order": 0.52, "charge": -0.64, "hydrogen_bonds_accepted": 0, "angle_from_the_leaving_atom": 92}], "other_changing_bonds": [{"atoms": "O4–H23", "length_ang": 1.246, "bond_order": 0.38}, {"atoms": "O11–H23", "length_ang": 1.174, "bond_order": 0.45}]}, {"point": "intermediate 2", "what": "an adduct", "molecules": "AsSiH₇O₆F⁺ + Cl⁻ + 3 H₂O", "free_energy_at_25_C_kJ_per_mol": {"ωB97M-V": 29.2, "PBE0-D3(BJ)": 37.6, "r²SCAN-D4": 34.2, "LC-ωPBE-D3(BJ)": 37.8, "ωB97M-V in C-PCM": 28.8}, "energy_without_thermal_terms_by_ωB97M-V_kJ_per_mol": -52.9, "centre": "Si5", "centre's_charge": 1.93, "centre's_neighbours": [{"atoms": "Si5–O4", "group": "OH(As), which leaves", "length_ang": 1.733, "bond_order": 0.55, "charge": -0.8, "hydrogen_bonds_accepted": 0}, {"atoms": "Si5–O6", "group": "OH", "length_ang": 1.654, "bond_order": 0.74, "charge": -0.91, "hydrogen_bonds_accepted": 0, "angle_from_the_leaving_atom": 117}, {"atoms": "Si5–O7", "group": "OH", "length_ang": 1.65, "bond_order": 0.75, "charge": -0.91, "hydrogen_bonds_accepted": 0, "angle_from_the_leaving_atom": 116}, {"atoms": "Si5–O8", "group": "OH₂", "length_ang": 1.85, "bond_order": 0.43, "charge": -0.72, "hydrogen_bonds_accepted": 0, "angle_from_the_leaving_atom": 89}, {"atoms": "Si5–F9", "group": "F", "length_ang": 1.691, "bond_order": 0.52, "charge": -0.64, "hydrogen_bonds_accepted": 0, "angle_from_the_leaving_atom": 90}]}, {"point": "saddle 3", "what": "Between the two ends of its descents, H25 moves from O8 to O13.", "unstable_mode_per_cm": "295i", "that_mode_mostly_changes": ["O13–H25", "O8–H25"], "free_energy_at_25_C_kJ_per_mol": {"ωB97M-V": 28.5, "PBE0-D3(BJ)": 34.2, "r²SCAN-D4": 29.7, "LC-ωPBE-D3(BJ)": 33.3, "ωB97M-V in C-PCM": 28.5}, "energy_without_thermal_terms_by_ωB97M-V_kJ_per_mol": -39.1, "note": "By ωB97M-V, with the thermal terms, it lies under a neighbouring minimum, and so is no barrier from that side.", "centre": "Si5", "centre's_charge": 1.94, "centre's_neighbours": [{"atoms": "Si5–O4", "group": "OH(As), which leaves", "length_ang": 1.872, "bond_order": 0.42, "charge": -0.78, "hydrogen_bonds_accepted": 0}, {"atoms": "Si5–O6", "group": "OH", "length_ang": 1.655, "bond_order": 0.72, "charge": -0.91, "hydrogen_bonds_accepted": 0, "angle_from_the_leaving_atom": 86}, {"atoms": "Si5–O7", "group": "OH", "length_ang": 1.655, "bond_order": 0.74, "charge": -0.91, "hydrogen_bonds_accepted": 0, "angle_from_the_leaving_atom": 90}, {"atoms": "Si5–O8", "group": "OH₂", "length_ang": 1.707, "bond_order": 0.59, "charge": -0.77, "hydrogen_bonds_accepted": 0, "angle_from_the_leaving_atom": 87}, {"atoms": "Si5–F9", "group": "F", "length_ang": 1.681, "bond_order": 0.53, "charge": -0.64, "hydrogen_bonds_accepted": 0, "angle_from_the_leaving_atom": 177}], "other_changing_bonds": [{"atoms": "O8–H25", "length_ang": 1.143, "bond_order": 0.48}, {"atoms": "O13–H25", "length_ang": 1.28, "bond_order": 0.35}], "other_imaginary_modes_counted_as_real_per_cm": ["48i"]}, {"point": "intermediate 3", "what": "an adduct", "molecules": "AsSiH₆O₆F + Cl⁻ + H₃O⁺ + 2 H₂O", "free_energy_at_25_C_kJ_per_mol": {"ωB97M-V": 10.8, "PBE0-D3(BJ)": 16.1, "r²SCAN-D4": 13.4, "LC-ωPBE-D3(BJ)": 15.5, "ωB97M-V in C-PCM": 10.2}, "energy_without_thermal_terms_by_ωB97M-V_kJ_per_mol": -65.6, "centre": "Si5", "centre's_charge": 1.92, "centre's_neighbours": [{"atoms": "Si5–O4", "group": "OH(As), which leaves", "length_ang": 1.851, "bond_order": 0.41, "charge": -0.78, "hydrogen_bonds_accepted": 0}, {"atoms": "Si5–O6", "group": "OH", "length_ang": 1.662, "bond_order": 0.72, "charge": -0.92, "hydrogen_bonds_accepted": 0, "angle_from_the_leaving_atom": 88}, {"atoms": "Si5–O7", "group": "OH", "length_ang": 1.688, "bond_order": 0.65, "charge": -0.86, "hydrogen_bonds_accepted": 1, "angle_from_the_leaving_atom": 87}, {"atoms": "Si5–O8", "group": "OH", "length_ang": 1.663, "bond_order": 0.71, "charge": -0.91, "hydrogen_bonds_accepted": 0, "angle_from_the_leaving_atom": 86}, {"atoms": "Si5–F9", "group": "F", "length_ang": 1.704, "bond_order": 0.52, "charge": -0.64, "hydrogen_bonds_accepted": 0, "angle_from_the_leaving_atom": 178}]}, {"point": "saddle 4", "what": "Between the two ends of its descents, Si5–O4 breaks.", "unstable_mode_per_cm": "88i", "that_mode_mostly_changes": ["O4–Si5"], "free_energy_at_25_C_kJ_per_mol": {"ωB97M-V": 23.0, "PBE0-D3(BJ)": 28.8, "r²SCAN-D4": 26.0, "LC-ωPBE-D3(BJ)": 31.7, "ωB97M-V in C-PCM": 19.1}, "energy_without_thermal_terms_by_ωB97M-V_kJ_per_mol": -51.9, "centre": "Si5", "centre's_charge": 1.97, "centre's_neighbours": [{"atoms": "Si5–O4", "group": "OH(As), which leaves", "length_ang": 2.356, "bond_order": 0.18, "charge": -0.8, "hydrogen_bonds_accepted": 0}, {"atoms": "Si5–O6", "group": "OH", "length_ang": 1.653, "bond_order": 0.7, "charge": -0.88, "hydrogen_bonds_accepted": 1, "angle_from_the_leaving_atom": 82}, {"atoms": "Si5–O7", "group": "OH", "length_ang": 1.639, "bond_order": 0.74, "charge": -0.91, "hydrogen_bonds_accepted": 0, "angle_from_the_leaving_atom": 78}, {"atoms": "Si5–O8", "group": "OH", "length_ang": 1.632, "bond_order": 0.76, "charge": -0.91, "hydrogen_bonds_accepted": 0, "angle_from_the_leaving_atom": 81}, {"atoms": "Si5–F9", "group": "F", "length_ang": 1.64, "bond_order": 0.58, "charge": -0.61, "hydrogen_bonds_accepted": 0, "angle_from_the_leaving_atom": 178}]}, {"point": "the products' complex", "molecules": "SiH₃O₃F + AsH₃O₃ + Cl⁻ + H₃O⁺ + 2 H₂O", "free_energy_at_25_C_kJ_per_mol": {"ωB97M-V": -12.6, "PBE0-D3(BJ)": -15.6, "r²SCAN-D4": -15.4, "LC-ωPBE-D3(BJ)": -7.7, "ωB97M-V in C-PCM": -7.2}, "energy_without_thermal_terms_by_ωB97M-V_kJ_per_mol": -86.4, "centre": "Si5", "centre's_charge": 2.0, "centre's_neighbours": [{"atoms": "Si5–O4", "group": "OH(As), which leaves", "length_ang": 3.277, "bond_order": 0, "charge": -0.82, "hydrogen_bonds_accepted": 1}, {"atoms": "Si5–O6", "group": "OH", "length_ang": 1.633, "bond_order": 0.74, "charge": -0.9, "hydrogen_bonds_accepted": 1}, {"atoms": "Si5–O7", "group": "OH", "length_ang": 1.622, "bond_order": 0.78, "charge": -0.93, "hydrogen_bonds_accepted": 0}, {"atoms": "Si5–O8", "group": "OH", "length_ang": 1.624, "bond_order": 0.77, "charge": -0.93, "hydrogen_bonds_accepted": 0}, {"atoms": "Si5–F9", "group": "F", "length_ang": 1.605, "bond_order": 0.63, "charge": -0.58, "hydrogen_bonds_accepted": 0}]}], "barrier": {"at_25_C_kJ_per_mol": {"ωB97M-V": 42.8, "PBE0-D3(BJ)": 45.3, "r²SCAN-D4": 41.0, "LC-ωPBE-D3(BJ)": 46.1, "ωB97M-V in C-PCM": 40.2}, "range_over_the_methods_kJ_per_mol": 5.9, "that_range_as_percent_of_ωB97M-V's_barrier": 14, "by_ωB97M-V_it_runs": "from the separate reactants to saddle 1", "its_parts_by_ωB97M-V_kJ_per_mol": {"energy_in_a_vacuum": -73.3, "the_continuum": 51.6, "zero_point_energy": 9.8, "thermal_enthalpy": 0.3, "minus_T_times_entropy": 54.5}, "the_same_rise_by_the_structures'_B3LYP-D4_kJ_per_mol": 36.3}, "rates": [{"celsius": 25, "barrier_by_ωB97M-V_kJ_per_mol": 42.8, "log10_of_the_rate_per_second_with_1_mol_per_L_of_etchant_with_its_parts_together": {"ωB97M-V": 5.3, "PBE0-D3(BJ)": 4.8, "r²SCAN-D4": 5.6, "LC-ωPBE-D3(BJ)": 4.7, "ωB97M-V in C-PCM": 5.7}}, {"celsius": 80, "barrier_by_ωB97M-V_kJ_per_mol": 53.2, "log10_of_the_rate_per_second_with_1_mol_per_L_of_etchant_with_its_parts_together": {"ωB97M-V": 5.0, "PBE0-D3(BJ)": 4.6, "r²SCAN-D4": 5.3, "LC-ωPBE-D3(BJ)": 4.5, "ωB97M-V in C-PCM": 5.4}}], "net_reaction": {"about": "That bond's reaction with the neutral reagent, between separate molecules in the continuum with no explicit water, each at 1 mol/L but for water, which is pure. Against eight measured equilibria, ωB97M-V's net reactions are 28 kJ/mol (109%) too favourable for the four in which HF replaces a borate's OH, and 6 (47%) off on average for the rest. Against the NBS tables (Wagman et al., J. Phys. Chem. Ref. Data 11, Suppl. 2, 1982), ωB97M-V in SMD hydrates a lone HF 14 kJ/mol (43%) too weakly, and a water 4 kJ/mol (16%) too strongly, which by itself makes the side with HF too high.", "smiles": "F + O[As](O)O[Si](O)(O)O >> O[As](O)O + O[Si](O)(O)F", "free_energy_at_25_C_kJ_per_mol": {"ωB97M-V": -41.3, "PBE0-D3(BJ)": -40.8, "r²SCAN-D4": -45.8, "LC-ωPBE-D3(BJ)": -39.8, "CCSD(T)": -42.5, "ωB97M-V in C-PCM": -38.4}, "energy_without_thermal_terms_by_ωB97M-V_kJ_per_mol": -22.5}, "other_saddles_or_held_points": {"about": "These are the structures' own B3LYP-D4 energies, with no thermal terms, above the reactants' complex. None is on the paths above.", "list": [{"between": ["intermediate 3", "an adduct"], "is_a_saddle": true, "energy_kJ_per_mol": 32.3, "changing_bonds_ang": ["O–H 1.20", "O–H 1.22"]}, {"between": ["the reactants' complex", "an adduct"], "is_a_saddle": true, "energy_kJ_per_mol": 42.5, "changing_bonds_ang": ["Si–F 2.16", "F–H 1.34", "O–H 1.07"]}]}, "starts_in_the_search": 10199, "series": ["Si(OH)₃ bound to a glass's dopant through O, in which what changes is the group that leaves", "Si(OH)₃–OAs(OH)₂ with each etchant"], "structures_ang": {"the separate cluster": ["O 0.049 -1.047 -2.097", "As 0.842 -1.771 -0.640", "O -0.822 -2.113 0.030", "O 1.119 -0.210 0.265", "Si 0.146 1.075 0.567", "O 0.611 1.853 1.927", "O 0.305 2.257 -0.554", "O -1.400 0.542 0.675", "H 0.718 -0.869 -2.780", "H -0.749 -2.707 0.797", "H 0.531 1.386 2.773", "H 0.147 2.025 -1.481", "H -1.497 -0.423 0.518"], "the reactants' complex": ["O -2.124 -1.879 -0.002", "As -2.276 -0.284 0.858", "O -2.057 0.618 -0.707", "O -0.518 -0.165 1.384", "Si 0.787 -1.164 1.359", "O 2.148 -0.320 1.104", "O 0.551 -2.303 0.197", "O 0.960 -1.978 2.767", "F -1.979 3.249 0.008", "Cl 2.246 2.161 -0.767", "O 0.088 0.600 -2.157", "O -0.056 2.608 1.302", "O 1.110 -1.694 -2.402", "H -2.696 -2.534 0.436", "H -2.180 1.583 -0.540", "H -1.146 3.008 0.574", "H -0.407 -2.429 -0.005", "H 1.193 -1.482 3.567", "H 2.179 0.436 0.468", "H -0.208 1.654 1.489", "H -0.736 0.548 -1.556", "H 0.503 -0.353 -2.278", "H 0.715 2.604 0.683", "H 0.784 1.164 -1.691", "H 2.054 -1.626 -2.617", "H 1.067 -2.023 -1.471"], "saddle 1": ["O -0.070 -2.520 -1.754", "As 0.481 -2.091 -0.056", "O -1.135 -1.937 0.750", "O 0.729 -0.383 -0.570", "Si 0.369 1.152 -0.176", "O 0.842 1.208 1.515", "O -1.188 1.530 0.080", "O 1.436 2.296 -0.636", "F -0.144 1.289 -2.387", "Cl -3.458 -0.427 -0.766", "O -0.614 -0.314 2.940", "O 3.308 1.005 2.178", "O -1.397 -0.621 -2.975", "H -0.279 -3.468 -1.829", "H -1.849 -1.514 0.205", "H 0.265 0.634 2.156", "H -1.916 0.990 -0.308", "H 1.436 2.479 -1.588", "H -0.929 -0.956 2.257", "H 3.811 1.793 1.913", "H -1.410 0.131 3.272", "H -0.885 -1.404 -2.604", "H 1.832 1.124 1.768", "H 3.744 0.265 1.724", "H -2.199 -0.563 -2.380", "H -0.779 0.304 -2.728"], "intermediate 1": ["O -0.998 0.892 2.712", "As -2.028 0.715 1.254", "O -1.390 2.140 0.254", "O -0.962 -0.376 0.296", "Si -0.377 -1.918 0.526", "O -0.115 -2.776 -0.866", "O 1.407 -1.228 0.205", "O 0.250 -2.348 1.999", "F -1.891 -2.614 0.838", "Cl 2.145 0.953 2.272", "O -1.188 0.078 -2.481", "O 1.111 2.267 -0.213", "O 1.413 0.396 -1.953", "H -0.026 0.940 2.531", "H -1.838 2.965 0.509", "H -0.868 -3.320 -1.141", "H 1.701 -0.593 0.911", "H -0.384 -2.788 2.583", "H 0.092 2.259 -0.037", "H 1.288 1.582 -0.955", "H -1.635 0.915 -2.679", "H 0.504 0.291 -2.349", "H 1.532 1.890 0.626", "H -1.288 -0.039 -1.511", "H 1.492 -0.725 -0.649", "H 2.052 0.444 -2.682"], "saddle 2": ["O -2.079 -0.379 2.082", "As -0.397 -0.313 2.685", "O -0.133 1.450 2.820", "O 0.401 -0.485 0.962", "Si 0.374 -1.887 -0.007", "O -1.066 -2.699 -0.130", "O 1.707 -2.159 -0.947", "O -0.258 -0.846 -1.430", "F 0.920 -2.858 1.275", "Cl -0.897 3.385 0.394", "O 1.418 1.526 0.082", "O 1.437 0.728 -2.666", "O -2.188 0.694 -0.467", "H -2.200 0.047 1.195", "H -0.497 1.995 2.081", "H -1.183 -3.396 0.532", "H 2.380 -2.721 -0.536", "H 0.409 -0.285 -1.940", "H -1.858 1.612 -0.303", "H 2.213 0.273 -3.029", "H 2.150 1.806 0.659", "H 0.708 2.244 0.136", "H 0.934 0.550 0.520", "H 1.755 1.176 -1.859", "H -1.020 -0.248 -1.171", "H -3.031 0.791 -0.938"], "intermediate 2": ["O -2.020 -0.416 2.091", "As -0.377 -0.251 2.740", "O -0.137 1.503 2.752", "O 0.484 -0.519 0.964", "Si 0.366 -1.917 -0.054", "O -1.114 -2.649 -0.149", "O 1.678 -2.244 -1.000", "O -0.226 -0.826 -1.424", "F 0.874 -2.888 1.235", "Cl -1.028 3.378 0.418", "O 1.471 1.641 -0.011", "O 1.482 0.740 -2.589", "O -2.177 0.652 -0.433", "H -2.167 0.024 1.211", "H -0.538 2.022 2.006", "H -1.264 -3.339 0.513", "H 2.332 -2.833 -0.596", "H 0.450 -0.257 -1.927", "H -1.882 1.585 -0.274", "H 2.295 0.286 -2.862", "H 2.208 1.965 0.531", "H 0.750 2.317 0.078", "H 0.866 0.357 0.573", "H 1.704 1.195 -1.744", "H -1.000 -0.240 -1.164", "H -3.033 0.714 -0.885"], "saddle 3": ["O 0.846 3.117 -1.521", "As 1.647 2.059 -0.354", "O 0.579 2.434 1.086", "O 0.686 0.481 -0.820", "Si 1.191 -1.302 -0.548", "O 2.723 -0.715 -0.332", "O 0.575 -1.709 -2.029", "O 0.128 -1.310 0.788", "F 1.609 -2.897 -0.226", "Cl -2.129 3.852 -1.495", "O -0.241 -3.397 2.288", "O -1.893 0.852 -1.136", "O -1.284 0.524 1.503", "H -0.132 3.292 -1.406", "H 1.143 2.547 1.871", "H 3.386 -1.379 -0.092", "H 0.278 -0.978 -2.589", "H 0.000 -2.151 1.339", "H -0.652 1.291 1.467", "H -2.075 1.811 -1.334", "H -1.109 -3.355 2.722", "H -0.250 -4.235 1.796", "H -0.294 0.646 -1.014", "H -2.372 0.333 -1.801", "H -0.535 -0.453 1.153", "H -1.822 0.643 0.685"], "intermediate 3": ["O 1.521 2.043 1.686", "As 1.768 0.289 1.707", "O 2.402 0.143 -0.016", "O 0.008 -0.173 1.234", "Si -0.782 -1.846 1.291", "O -1.889 -1.220 2.361", "O -1.082 -1.654 -0.359", "O 0.706 -2.397 1.786", "F -1.484 -3.399 1.302", "Cl 0.548 3.656 -0.789", "O -0.189 1.571 -2.949", "O -1.555 1.684 0.379", "O 0.692 -0.538 -1.842", "H 1.236 2.448 0.824", "H 3.156 -0.472 -0.033", "H -2.580 -1.847 2.621", "H -1.553 -2.393 -0.774", "H 0.765 -3.350 1.949", "H -0.586 0.589 0.888", "H -0.987 2.375 -0.039", "H 0.067 2.305 -2.334", "H 0.326 0.312 -2.307", "H -2.105 1.337 -0.341", "H 0.267 1.760 -3.785", "H 1.387 -0.248 -1.160", "H -0.058 -0.973 -1.300"], "saddle 4": ["O 2.405 0.399 -2.033", "As 1.570 -1.087 -1.509", "O -0.043 -0.664 -2.344", "O 1.088 -0.600 0.173", "Si 0.017 -2.058 1.683", "O -1.327 -1.305 1.085", "O 0.755 -3.114 0.669", "O 0.926 -1.214 2.744", "F -0.687 -3.084 2.750", "Cl 1.180 3.312 -1.942", "O -1.211 1.525 -1.803", "O 0.918 1.960 0.906", "O -1.801 1.334 0.675", "H 1.919 1.254 -1.931", "H -0.629 -1.441 -2.344", "H -2.169 -1.683 1.387", "H 0.597 -4.055 0.843", "H 1.557 -0.581 2.371", "H 1.026 0.386 0.354", "H 1.073 2.501 0.100", "H -0.776 0.610 -2.021", "H -1.505 1.485 -0.816", "H -0.054 1.976 1.019", "H -0.461 2.201 -1.866", "H -1.675 0.373 0.879", "H -2.693 1.571 0.972"], "the products' complex": ["O 2.285 1.862 2.393", "As 0.537 1.943 1.983", "O 0.762 2.268 0.151", "O 0.331 0.175 1.725", "Si 1.945 -1.022 -0.864", "O 0.446 -1.082 -1.509", "O 2.525 0.485 -1.009", "O 1.994 -1.642 0.637", "F 2.937 -1.941 -1.729", "Cl -2.500 -1.023 1.895", "O -0.899 1.185 -1.532", "O -1.359 -2.675 -0.517", "O -3.158 0.837 -0.473", "H 2.783 1.278 1.792", "H 0.909 3.219 0.000", "H -0.221 -1.747 -1.137", "H 1.989 1.211 -0.608", "H 1.440 -1.101 1.254", "H -0.616 -0.120 1.799", "H -1.001 -3.514 -0.185", "H -0.339 1.704 -0.863", "H -1.843 1.027 -1.109", "H -1.723 -2.218 0.280", "H -0.434 0.292 -1.608", "H -3.770 0.371 -1.065", "H -3.022 0.229 0.300"]}, "run_times": ["search by a learned potential (OrbMol-v2) plus a model of solvation (26 atoms): 500 s on 32 vCPUs (AMD EPYC).", "convergence of saddles, with the descents to their ends, by B3LYP-D4 in C-PCM water, in PySCF, 7 runs (26 atoms): 593 to 2,662 s each on 16 vCPUs (AMD EPYC, Intel Xeon).", "relaxation of the lowest candidates by B3LYP-D4 in C-PCM water, in PySCF, 7 runs (26 atoms): 83 to 1,286 s each on 16 vCPUs (AMD EPYC, Intel Xeon).", "vibrations by B3LYP-D4 in C-PCM water, in PySCF, 9 runs (26 atoms): 677 to 1,077 s each on 32 vCPUs (AMD EPYC, Intel Xeon).", "def2-TZVPD single points in PySCF, in four functionals in SMD water, and in ωB97M-V also in C-PCM and a vacuum, 12 runs (26 atoms): 603 to 929 s each on 8 vCPUs (AMD EPYC, Intel Xeon).", "search by a learned potential (OrbMol-v2) plus a model of solvation, 2 runs (13 atoms): 99 to 255 s each on 16 vCPUs (Intel Xeon).", "relaxation of the lowest candidates by B3LYP-D4 in C-PCM water, in PySCF, 5 runs (2 to 13 atoms): 12 to 350 s each on 4 vCPUs (AMD EPYC).", "vibrations by B3LYP-D4 in C-PCM water, in PySCF (13 atoms): 223 s on 16 vCPUs (AMD EPYC).", "vibrations by B3LYP-D4 in C-PCM water, in PySCF, 4 runs (2 to 13 atoms): 7 to 166 s each on 4 vCPUs (AMD EPYC).", "search by a learned potential (OrbMol-v2) plus a model of solvation, 3 runs (2 to 8 atoms): 11 to 149 s each on 4 vCPUs (AMD EPYC).", "def2-TZVPD single points in PySCF, in four functionals in SMD water, and in ωB97M-V also in C-PCM and a vacuum, 5 runs (2 to 13 atoms): 11 to 234 s each on 4 vCPUs (AMD EPYC)."]}